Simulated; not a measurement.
{"formula": "Zr2FeNiSb2", "space_group": "I-42d", "property": "band gap under pressure", "method": {"name": "r²SCAN, from cells of slightly less and more volume with the shape and atoms relaxed, at 0 K", "program": "dft", "known_error": "In our tests of r²SCAN on nine mostly stiff crystals without moments, the gap's dE/d ln V was on average 1.0 eV from the measured one and its dE/dP 7 meV per GPa, though a soft crystal's error per GPa can be many times that."}, "notes": ["The slopes leave out spin–orbit coupling, which can change them."], "caution": "Some of these results are doubtful; see the notes after them.", "structure": {"cell": {"a": 6.092, "c": 12.17}, "sites": [["Zr", "8d", 0.246, 0.25, 0.125], ["Fe", "4a", 0, 0, 0], ["Ni", "4b", 0, 0, 0.5], ["Sb", "8d", 0.7548, 0.25, 0.125]], "relaxed_in": "r²SCAN", "starting_structure": "a calculated one from the Open Quantum Materials Database"}, "values": {"gap_slope_with_pressure_meV_per_GPa": 2.9, "gap_slope_with_log_volume_eV": -0.41, "least_direct_gap_slope_with_log_volume_eV": -0.91, "hydrostatic_bulk_modulus_GPa": 141}, "ground_state": {"method": "r²SCAN", "program": "dft", "energy_above_hull_meV_per_atom": 0, "band_gap_eV": 0.71, "band_gap_with_spin_orbit_eV": 0.7, "magnetic_order": "none"}, "notes_on_the_results": {"notes": ["With 2% less and more volume (steps of 0.02 in ln V), and the shape and atoms relaxed, the pressure changes by +2.94 and −2.69 GPa, which is a bulk modulus of 141 GPa. Each 1% of volume changes a by 0.34% and c by 0.33%.", "The r²SCAN gap changes by +8 meV when squeezed and by −8 meV when stretched, so dE/d ln V is −0.41 eV and dE/dP is 2.9 meV per GPa.", "The least direct gap changes by +18 meV when squeezed and by −19 meV when stretched, so its dE/d ln V is −0.91 eV and its dE/dP is 6.5 meV per GPa.", "A slope of under 1 eV in the volume is within the method's error, so even its sign is unsure.", "The remaining notes are on the crystal's structure and ground state.", "Without spin–orbit coupling, a narrow gap in r²SCAN of a compound of Sb, Te, Hg or Tl can be too wide as well as too narrow."]}, "run_times": {"this_property": ["r²SCAN relaxation in a fixed cell, 5 runs (12 atoms, 200 k-points): from 9 s (1 step) to 24 s (4 steps) on 16 vCPUs, summing to 83 s.", "r²SCAN single point with band energies, 3 runs (12 atoms, 5×5×5 k-mesh): from 22 s (bands at 33 k-points) to 28 s (bands at 34 k-points) on 4 vCPUs (AMD EPYC), summing to 77 s.", "Together these used 27 vCPU-minutes."]}}